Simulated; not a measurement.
{"material": "AlN with La on 25% of the cation sites, with the dopants filling adjacent basal planes in turn, stress-free", "series": ["AlN with 12 La on cation sites, in a cell of 48 formula units, stress-free: the dopants' arrangement changes", "AlN with 12 X on cation sites, in a cell of 48 formula units, with the dopants filling adjacent basal planes in turn, stress-free: the element X changes", "AlN with n La on cation sites, in a cell of 48 formula units, with the dopants filling adjacent basal planes in turn, stress-free: the number n changes"], "method": "Plane-wave PAW DFT in our DFT code, with static nuclei, in a neutral periodic cell of 48 formula units, Al36La12N48. Structures were searched with the learned potential PET-MAD, which also proposed the steps, and relaxed on r²SCAN+rVV10's forces at the k-point (¼, ¼, ¼). Values in r²SCAN, PBEsol and LDA are each relaxed again in that functional, on its own lattice, and HSE06's are single points on the r²SCAN+rVV10 structures. Energies, gaps and charges are taken on four k-points that include Γ, after a search for lower electronic states, which also tries spin in the main method, and in the others if the gap is narrow. A gap is between the last filled and the first empty level there, a defect's included. The smooth cutoff is centred at 570 eV, or 510 eV in HSE06. The cell's size and c/a are free, and it keeps its hexagonal shape. Coordinations are Hoppe's effective ones, with their weighted bond lengths. The dopants' and vacancies' sites aren't searched again in the reversed state, so it can differ in energy. Uniform reversal is a climbing elastic band on which the columns of atoms along c are held in step. The atoms are otherwise free. A barrier is its top over the starting state. That top wasn't tested for a second unstable direction, so a lower way may lie beside it. The polarisation is half the charge that a reversal moves along c, by Berry phases. Those phases, and the images' and the reversed state's energies, are at (¼, ¼, ¼). The steepest slope is the field along c at which the band's own path would run downhill throughout. Nothing is relaxed in a field, so it only estimates the intrinsic coercive field. Real films switch by nuclei and moving walls, at lower fields. The free path holds no atoms, and its barrier depends on the cell's size. It was searched with PET-MAD, on which its way between the saddles rests. The other methods have only the saddle that is highest in the main one.", "known_errors": ["The checks against measurements give mean differences, for r²SCAN+rVV10 unless another method is named. Our marks were set beforehand. A value's is in brackets, and changes between compositions or stresses have to be within 50% of their size, with 80% going the right way.", "The polarisation, against the remanent one of AlScN, AlBN, AlYN, AlGdN, GaScN and ZnMgO films: 7% off on 15 values (mark 10%); the changes are 37% off; 6 of 6 go the right way. This met our marks.", "The steepest slope of a uniform reversal's energy against its polarisation, in stress-free cells, against alloy films' coercive fields: 4.0 times as large on 9 values (mark 50%). This missed our marks. In clamped AlScN it's 6 times. Films switch by nuclei and moving walls.", "That slope's relative changes, against those of coercive fields: the changes are 39% off; 12 of 14 go the right way. This met our marks.", "Barriers have no measured values. Other dopants weren't checked, nor the effects of vacancies.", "VASP's r²SCAN+rVV10 differs by 1% on 6 barriers (of 228 meV per formula unit on average).", "In undoped crystals, on 24 barriers (of 409 meV per formula unit on average), the differences from the RPA are 3% for r²SCAN+rVV10, 4% for r²SCAN, 8% for PBEsol, 4% for LDA and 2% for HSE06.", "The free path is searched twice, the second time harder, and the lower sound one is kept. ", "Our DFT code warns that the Berry phases' mesh is coarse, but 2×2×4 k-points changed 7 polarisations by 0.2% at most.", "Another quasi-random arrangement of the dopants changed 12 uniform barriers by 4% on average, and 19 meV per formula unit at most."], "doubts": ["Some of these results are doubtful; see the notes after them."], "starting_state": {"r²SCAN+rVV10": {"a_A": 3.262, "c_A": 5.474, "c_over_a": 1.678, "mean_u": 0.3761, "least_and_most_buckling_of_a_column_A": [0.51, 0.85], "volume_per_cation_site_A3": 25.22, "by_element": {"La": {"coordination": 3.6, "bond_A": 2.25, "bader_charge_e": 1.61}, "Al": {"coordination": 4.0, "bond_A": 1.936, "bader_charge_e": 2.48}, "N": {"coordination": 3.6, "bond_A": 1.974, "bader_charge_e": -2.27}}}, "gap_eV": {"r²SCAN+rVV10": 1.36, "HSE06": 2.06}}, "uniform_reversal": {"by the layered hexagonal structure": {"motion": "Each buckled layer flattens, and buckles the other way.", "polarisation_uC_per_cm2": {"r²SCAN+rVV10": 113.4, "r²SCAN": 112.8, "PBEsol": 111.8, "LDA": 114.0}, "no_field": "In r²SCAN+rVV10, r²SCAN, PBEsol and LDA the band takes another way, or is too irregular for one.", "r²SCAN+rVV10": {"note": "A structure on the way lies below both polar states, so they're only metastable against it.", "anions'_mean_travel_against_the_cations_A": 1.357, "effective_charge_of_an_anion_over_that_travel_e": -2.63, "images": {"charge_switched_uC_per_cm2": [0.0, 6.0, 10.1, 18.9, 19.9, 31.3, 37.9, 44.0, 51.2, 73.5, 106.2, 110.2, 111.5, 113.5, 114.2, 117.4, 128.7, 167.7, 181.7, 195.2, 201.2, 204.6, 204.8, 207.9, 217.6, 221.4, 226.8], "largest_force_left_eV_per_A": 1.62}}, "top": {"r²SCAN+rVV10": {"a_A": 3.67, "c_A": 4.758, "c_over_a": 1.296, "mean_u": 0.5927, "least_and_most_buckling_of_a_column_A": [-0.55, -0.33], "volume_per_cation_site_A3": 27.75, "by_element": {"La": {"coordination": 4.0, "bond_A": 2.338, "bader_charge_e": 1.78}, "Al": {"coordination": 3.5, "bond_A": 1.892, "bader_charge_e": 2.46}, "N": {"coordination": 3.2, "bond_A": 1.951, "bader_charge_e": -2.29}}}, "gap_eV": {"r²SCAN+rVV10": 1.28, "HSE06": 1.92}}}}, "r²SCAN+rVV10_structure_at_the_top_by_the_layered_hexagonal_structure": {"cell_A": [[11.01, 0.0, 0.0], [0.0, 12.714, 0.0], [0.0, 0.0, 9.515]], "fractional_positions": {"La": "0.0054 0.9890 0.9082; 0.1801 0.2143 0.8895; 0.0015 0.4766 0.9308; 0.1644 0.7405 0.9436; 0.3483 0.0143 0.9620; 0.4983 0.2483 0.9774; 0.3395 0.5089 0.9836; 0.4717 0.7654 0.9280; 0.6804 0.9876 0.9672; 0.8549 0.2533 0.9875; 0.6860 0.5133 0.9366; 0.8164 0.7615 0.9696", "Al": "0.0092 0.1530 0.2519; 0.2401 0.3206 0.1664; 0.9705 0.9748 0.5072; 0.1195 0.2970 0.4767; 0.8940 0.1741 0.6514; 0.2332 0.4272 0.6610; 0.9492 0.6372 0.1983; 0.1558 0.9263 0.2898; 0.0245 0.5299 0.4603; 0.1161 0.7636 0.4951; 0.9257 0.6494 0.6705; 0.2339 0.8800 0.6626; 0.2880 0.1489 0.2940; 0.5306 0.4118 0.1937; 0.3873 0.0228 0.4732; 0.5365 0.2622 0.4050; 0.3755 0.2342 0.6151; 0.5044 0.4315 0.6648; 0.3349 0.7179 0.2665; 0.5417 0.9086 0.2594; 0.3405 0.4796 0.3925; 0.5192 0.6992 0.4480; 0.3517 0.6454 0.6279; 0.5125 0.8906 0.6380; 0.6926 0.1613 0.2009; 0.8162 0.4534 0.2505; 0.6715 0.0255 0.4481; 0.8218 0.2618 0.4139; 0.6551 0.2289 0.6740; 0.8073 0.4223 0.6349; 0.6477 0.6673 0.2128; 0.8494 0.9509 0.2517; 0.6438 0.4951 0.4330; 0.8223 0.7379 0.4174; 0.6614 0.6582 0.6570; 0.7879 0.8931 0.6530", "N": "0.0047 0.0067 0.3139; 0.1514 0.2401 0.2964; 0.9707 0.2325 0.5034; 0.1724 0.4524 0.4761; 0.8898 0.0312 0.6715; 0.2246 0.2830 0.6397; 0.0268 0.1456 0.0154; 0.1820 0.3783 0.9668; 0.9654 0.5143 0.2861; 0.1900 0.7859 0.3254; 0.9789 0.6786 0.4879; 0.0899 0.8956 0.5818; 0.9444 0.5065 0.6749; 0.2265 0.7334 0.6832; 0.9842 0.6488 0.9966; 0.1880 0.9142 0.9861; 0.2814 0.0099 0.3297; 0.5869 0.2742 0.2304; 0.4034 0.1741 0.4398; 0.4955 0.4078 0.4736; 0.3651 0.9665 0.6753; 0.5044 0.2786 0.7219; 0.3119 0.1882 0.0849; 0.5222 0.4241 0.0005; 0.3546 0.4167 0.2245; 0.5136 0.7644 0.2848; 0.3733 0.6224 0.4316; 0.5289 0.9487 0.4505; 0.3607 0.5095 0.7216; 0.5037 0.7304 0.6612; 0.3226 0.6789 0.0783; 0.4982 0.9237 0.0626; 0.6899 0.0150 0.2534; 0.8505 0.2066 0.2414; 0.6797 0.1753 0.4935; 0.7781 0.4020 0.4415; 0.6460 0.9299 0.7318; 0.7994 0.2862 0.7298; 0.6780 0.1601 0.9970; 0.8375 0.4256 0.0595; 0.6453 0.5169 0.2466; 0.8142 0.7161 0.2342; 0.6791 0.6493 0.4672; 0.8199 0.8918 0.4579; 0.6557 0.5038 0.6929; 0.8017 0.7370 0.7226; 0.6283 0.6829 0.0181; 0.8682 0.9227 0.0624"}}, "notes_on_the_results": {"doubts": ["A force of 0.13 eV/Å is left in the top of the route by the layered hexagonal structure.", "In r²SCAN, the top of the route by the layered hexagonal structure didn't settle, so it has no value there.", "In r²SCAN+rVV10 the band by the layered hexagonal structure turns sharply at its highest image, which thus wasn't climbing when the band ended. So that barrier is only that image's height, and may be no saddle's.", "In r²SCAN no saddle was found near the free path's top, so it has no value there.", "In PET-MAD the free path passes through a structure 178 meV per formula unit below both polar states. The barrier that is given counts from the start, and the climb out of that structure is larger."]}, "run_times": ["one route's r²SCAN+rVV10 relaxations and elastic bands in our DFT code, with starts and steps from PET-MAD (96 atoms): 9,486 s on 8 vCPUs (AMD EPYC).", "a search for paths with PET-MAD, and its r²SCAN+rVV10 saddles in our DFT code, 2 runs (96 atoms): 3,101 to 5,581 s each on 16 vCPUs (AMD EPYC).", "r²SCAN+rVV10 single points in our DFT code, with a search for lower electronic states and Bader charges (96 atoms): 549 s on 8 vCPUs (AMD EPYC).", "the phases, bands and saddle relaxed again in r²SCAN, in our DFT code, with steps from PET-MAD (96 atoms): 14,721 s on 8 vCPUs (Intel Xeon).", "r²SCAN single points in our DFT code, with a search for lower electronic states (96 atoms): 95 s on 8 vCPUs (Intel Xeon).", "the phases, bands and saddle relaxed again in PBEsol, in our DFT code, with steps from PET-MAD (96 atoms): 4,691 s on 8 vCPUs (AMD EPYC).", "PBEsol single points in our DFT code, with a search for lower electronic states (96 atoms): 53 s on 8 vCPUs (AMD EPYC).", "the phases, bands and saddle relaxed again in LDA, in our DFT code, with steps from PET-MAD (96 atoms): 3,902 s on 8 vCPUs (Intel Xeon).", "LDA single points in our DFT code, with a search for lower electronic states (96 atoms): 108 s on 8 vCPUs (Intel Xeon).", "HSE06 single points in our DFT code, with a search for lower electronic states (96 atoms): 2,615 s on 16 vCPUs (Intel Xeon).", "r²SCAN+rVV10 single points in our DFT code, with a search for lower electronic states and Berry phases (96 atoms): 765 s on 8 vCPUs (Intel Xeon).", "r²SCAN single points in our DFT code, with a search for lower electronic states and Berry phases (96 atoms): 563 s on 8 vCPUs (Intel Xeon).", "PBEsol single points in our DFT code, with a search for lower electronic states and Berry phases (96 atoms): 266 s on 8 vCPUs (Intel Xeon).", "LDA single points in our DFT code, with a search for lower electronic states and Berry phases (96 atoms): 408 s on 8 vCPUs (AMD EPYC)."]}